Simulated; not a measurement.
{"formula": "Nb6BiSb", "space_group": "Pm-3", "property": "electric field gradients and quadrupole couplings", "method": {"name": "r²SCAN", "program": "dft", "known_error": "In our tests on 74 crystals, 83 quadrupole couplings of various elements lay typically 10% from the measured ones, and within 25% four times in five, though small ones can be far off."}, "notes": ["The gradients are for atoms at rest. Vzz is the tensor's principal value of largest size. A coupling is the size of eQVzz/h, for the isotope's tabulated quadrupole moment Q (Stone, IAEA, INDC(NDS)-0833, 2021).", "Spin–orbit coupling is left out, which can move the gradients at and beside Bi and Sb. In our tests it moved some heavy elements' by next to nothing, and Bi's in Bi₂Se₃ by over half."], "structure": {"cell": {"a": 5.317}, "sites": [["Nb", "6f", 0.2529, 0, 0.5], ["Bi", "1a", 0, 0, 0], ["Sb", "1b", 0.5, 0.5, 0.5]], "relaxed_in": "r²SCAN", "starting_structure": "a guess, made by putting other elements into another crystal's structure, and relaxing or resizing it with learned potentials"}, "values": {"sites": {"Nb": {"Vzz_1e21_V_per_m2": -1.44, "asymmetry": 0.1, "Vzz_axis": "along ⟨100⟩", "isotope": "93Nb", "quadrupole_coupling_size_MHz": 11.1, "highest_NQR_line_MHz": 1.85}, "Bi": {"Vzz_1e21_V_per_m2": 0.0}, "Sb": {"Vzz_1e21_V_per_m2": 0.0}}}, "ground_state": {"method": "r²SCAN", "program": "dft", "energy_above_hull_meV_per_atom": 3, "magnetic_order": "none"}, "notes_on_the_results": {"notes": ["Among the atoms of Nb, Vzz lies along 3 different directions.", "By Löwdin's projections, Nb's d orbitals hold 4.46 electrons, and dxy + dx²−y² − (dxz + dyz)/2 − dz² is 0.00, with z along the axis of Vzz. These counts move charge from anions to cations, so they compare only between sites with like neighbours, and to about 0.03 electron. A positive imbalance makes Vzz more positive, but uneven p orbitals, which aren't counted, often outweigh it."]}, "run_times": {"this_property": ["r²SCAN single point with electric field gradients (8 atoms, 2,662 k-points): 9 s on 16 vCPUs (AMD EPYC).", "r²SCAN single point with electric field gradients (8 atoms, 1,372 k-points): 17 s on 4 vCPUs (AMD EPYC).", "r²SCAN single point (8 atoms, 686 k-points): 14 s on 4 vCPUs (AMD EPYC).", "Together these used 4.5 vCPU-minutes."]}}